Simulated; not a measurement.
{"title": "The resistivity that dilute P adds to TiSi2 (C49)", "method": "Plane-wave PAW DFT in our DFT code, at 570 eV with a Fermi–Dirac smearing of 0.1 eV. In a small cell of 72 sites, r²SCAN relaxed each defect from one or more shaken starts with no symmetry, and the lowest end was searched for lower electronic and magnetic states in each functional but LAK, which is run without spin, and only where r²SCAN finds no moment. A moment that gains under 0.01 eV is dropped. That form, and up to two within 0.2 eV of it, were then relaxed with their symmetry held in a large cell of 216 sites at the crystal's own lattice, which chose between them. The resistivity is that of a lone defect in the infinite metal, to all orders in the large cell's self-consistent potential (on 3×3×3 k-points), and is averaged over its equivalent sites and orientations. One at.% is one defect for each 100 of the crystal's atoms. Between the sites, a separate search in that small cell began from the host's own relaxed interstitials, with the guest in the place of a neighbouring host atom. Up to five of its lowest new ends were further starts, and were ranked in the large cell too. One is taken if it's lower by about 0.02 eV or more. Another start between the sites, which was ranked likewise, was the lowest form of a wider search of ours, in which learned potentials proposed forms and VASP relaxed them. PBEsol, RPBE and LAK take the same structure, scaled to their own volume of the crystal. It's the cold, dilute limit, with no phonons, clusters or Kondo effect, and with no spin–orbit coupling unless that is named.", "our tests": "In our r²SCAN tests on about ten symmetric defects in six good metals, a denser mesh or a smearing of 0.04 eV changed the resistivity by at most 2%, and a cell of half the size by at most 4% (or 5% for one very weak scatterer). On 28 impurities' places, about twice as many fresh starts of the same kinds found nothing lower by more than about 0.01 eV, but other kinds of start often did. The functionals' spread is no bound on the error. Every guest between the sites also had a separate search, which began with it in a host atom's place. That found a lower form for about one in twelve, all in compounds, and their records give that form or tell of it. About half of all the guests between the sites also had a wider search in VASP, which led to a form lower than ours for about 4% of them, so some of the rest probably have one too. Where H, B, C, N, O, F, P, S, Cl or Ar stands for a host atom, it was also searched from farther off that site. That found a lower form or pair at about one site in five, as their records say. Other guests had that search only in a few roomy hosts. About 600 of the searched sites also had a wider search in VASP, which led to a still lower form or pair at about 4% of them, so some of the rest probably have one too.", "lab check": "This method passed its lab check on elemental metals. The main method differed from the measured residual resistivities of 67 solutes and vacancies, in 12 elemental metals, by 30% on average, where our limit for passing is 35%. The 6 vacancies were off by a factor of 1.6 on average (5 too high), and the 12 solutes in cobalt by a factor of 1.6 on average (11 too low). The worst was a magnetic solute, too low by a factor of 4.9 in r²SCAN, but within a quarter in three other functionals. The main method differed from 6 less certain values, among them Ru's only two, by a factor of 2.3 on average. We found no measurement for Rh, Ir or a compound.", "host": {"formula": "TiSi2", "structure": "C49", "space group": "Cmcm (63)", "a, b and c in r²SCAN, Å": [3.528, 13.514, 3.565]}, "defects": [{"defect": "P as an extra atom that has pushed Si off its site", "the added resistivity in the dilute limit, in µΩ·cm per at.%, as a mean over directions": {"r²SCAN": 43.8, "PBEsol": 40.0, "RPBE": 44.1, "LAK": 45.5}, "the methods' range, as % of their mean": 13, "that resistivity along each axis, in r²SCAN": {"a": 27.8, "b": 77.4, "c": 26.2}, "that resistivity from the small cell, in r²SCAN": {"relaxed": 54.5}, "the relaxed defect, in r²SCAN": {"nearest atoms' distances from it, Å (and those of their sites in the perfect crystal)": ["1 Si at 2.36 (2.29)", "1 Si at 2.44 (2.25)", "2 Ti at 2.58 (2.61)", "2 Ti at 2.60 (2.64)", "2 Ti at 2.70 (2.68)"], "largest move of a host atom, Å": 3.12, "its distance from the nearest site, which is Si's, Å": 0.17, "host atoms that moved over 1 Å": ["Si by 3.12 Å, to 0.31 Å from the nearest site, which is Si's", "Si by 1.96 Å, to 1.75 Å from the nearest site, which is Si's"], "swelling of the crystal at a fixed number of sites, Å³, from the stress": 18.7}, "search": {"starts": 11, "of which ended in this form": 1, "next lowest ends, in r²SCAN": [{"eV higher, in the large cell": 0.09, "nearest atoms": {"Si": 3, "Ti": 3}, "shortest distance, Å": 2.23}, {"eV higher, in the large cell": 0.19, "nearest atoms": {"Si": 3, "Ti": 6}, "shortest distance, Å": 2.19}, {"eV higher, in the large cell": 0.81, "nearest atoms": {"Si": 3, "Ti": 2}, "shortest distance, Å": 2.08}]}, "doubts": ["Some of these results are doubtful; see the notes after them."], "notes_on_the_results": {"doubts": ["The small cell's value is 24% higher, so the large one's may not have converged.", "A host atom has moved 3.12 Å from its site, so the method is less reliable for it.", "In r²SCAN the pair of the guest and the pushed atom is hardly bound, if at all, as its energy is +0.01 eV against two separate defects, P on the Si site 4c (number 1) and an extra Si atom.", "In r²SCAN, PBEsol, RPBE and LAK the program warns that the defect's disturbance fills the supercell."]}}, {"defect": "P bound to a vacancy on the Ti site", "the added resistivity in the dilute limit, in µΩ·cm per at.%, as a mean over directions": {"r²SCAN": 40.5, "PBEsol": 38.2, "RPBE": 38.9, "LAK": 41.8}, "the methods' range, as % of their mean": 9, "that resistivity along each axis, in r²SCAN": {"a": 24.4, "b": 74.8, "c": 22.3}, "that resistivity from the small cell, in r²SCAN": {"relaxed": 39.5, "with the host's atoms left on their sites": 48.4}, "the relaxed defect, in r²SCAN": {"nearest atoms' distances from it, Å (and those of their sites in the perfect crystal)": ["2 Si at 2.31 (2.18)", "2 Si at 2.31 (2.19)", "4 Si at 2.78 (2.83)"], "largest move of a host atom, Å": 0.13, "distance from the site's middle, Å": 0.71, "swelling of the crystal at a fixed number of sites, Å³, from the stress": 8.2, "Bader charge, e": -1.53, "host atoms' median Bader charges, e": {"Ti": 1.25}}, "search": {"starts": 2, "of which ended in this form": 1, "next lowest ends, in r²SCAN": [{"eV higher, in the large cell": 0.04, "nearest atoms": {"Si": 5}, "shortest distance, Å": 2.2}]}}, {"defect": "P on the Si site 4c (number 1)", "the added resistivity in the dilute limit, in µΩ·cm per at.%, as a mean over directions": {"r²SCAN": 3.32, "PBEsol": 3.17, "RPBE": 3.18, "LAK": 3.49}, "the methods' range, as % of their mean": 10, "that resistivity along each axis, in r²SCAN": {"a": 2.53, "b": 5.46, "c": 1.97}, "that resistivity from the small cell, in r²SCAN": {"relaxed": 3.65, "with the host's atoms left on their sites": 3.28}, "the relaxed defect, in r²SCAN": {"nearest atoms' distances from it, Å (and those of their sites in the perfect crystal)": ["2 Si at 2.36 (2.30)", "4 Ti at 2.57 (2.61)", "2 Ti at 2.71 (2.71)"], "largest move of a host atom, Å": 0.08, "distance from the site's middle, Å": 0.12, "swelling of the crystal at a fixed number of sites, Å³, from the stress": -1.1, "Bader charge, e": -1.48, "host atoms' median Bader charges, e": {"Ti": 1.25}}, "search": {"starts": 2, "of which ended in this form": 2}}, {"defect": "P on the Si site 4c (number 2)", "the added resistivity in the dilute limit, in µΩ·cm per at.%, as a mean over directions": {"r²SCAN": 3.78, "PBEsol": 3.37, "RPBE": 3.81, "LAK": 4.07}, "the methods' range, as % of their mean": 19, "that resistivity along each axis, in r²SCAN": {"a": 1.63, "b": 8.29, "c": 1.43}, "that resistivity from the small cell, in r²SCAN": {"relaxed": 3.85, "with the host's atoms left on their sites": 4.73}, "the relaxed defect, in r²SCAN": {"nearest atoms' distances from it, Å (and those of their sites in the perfect crystal)": ["4 Si at 2.53 (2.51)", "2 Ti at 2.61 (2.65)", "2 Ti at 2.63 (2.67)"], "largest move of a host atom, Å": 0.04, "swelling of the crystal at a fixed number of sites, Å³, from the stress": 0.0, "Bader charge, e": -1.12, "host atoms' median Bader charges, e": {"Ti": 1.25}}, "search": {"starts": 2, "of which ended in this form": 2}, "doubts": ["Some of these results are doubtful; see the notes after them."], "notes_on_the_results": {"doubts": ["In RPBE the program warns that the defect's disturbance fills the supercell."]}}], "where it sits": {"about": "Each place's energy over the lowest one's, in eV, with any host atom that it replaces returned to the crystal. Vibrations are left out, and this doesn't say how much dissolves. The energies depend on the host's chemical potentials, and are given at the two outer bounds, where one of its own point defects costs nothing. A compound that forms a second phase first can stop an eV or more short of either. A functional is left out if those defects lack it, or if in it they would form by themselves. A place that is lowest at both bounds is lowest at any composition, and otherwise these don't settle it.", "at the bound that is rich in Ti": {"as an extra atom that has pushed Si off its site": {"r²SCAN": 5.11, "PBEsol": 5.2, "RPBE": 4.79}, "bound to a vacancy on the Ti site": {"r²SCAN": 4.75, "PBEsol": 4.71, "RPBE": 4.18}, "on the Si site 4c (number 1)": {"r²SCAN": 0.0, "PBEsol": 0.0, "RPBE": 0.0}, "on the Si site 4c (number 2)": {"r²SCAN": 0.16, "PBEsol": 0.17, "RPBE": 0.14}}, "at the bound that is rich in Si": {"as an extra atom that has pushed Si off its site": {"r²SCAN": 3.89, "PBEsol": 3.94, "RPBE": 3.7}, "bound to a vacancy on the Ti site": {"r²SCAN": 1.1, "PBEsol": 0.92, "RPBE": 0.9}, "on the Si site 4c (number 1)": {"r²SCAN": 0.0, "PBEsol": 0.0, "RPBE": 0.0}, "on the Si site 4c (number 2)": {"r²SCAN": 0.16, "PBEsol": 0.17, "RPBE": 0.14}}, "halfway between those": {"as an extra atom that has pushed Si off its site": {"r²SCAN": 4.5, "PBEsol": 4.57, "RPBE": 4.25}, "bound to a vacancy on the Ti site": {"r²SCAN": 2.92, "PBEsol": 2.82, "RPBE": 2.54}, "on the Si site 4c (number 1)": {"r²SCAN": 0.0, "PBEsol": 0.0, "RPBE": 0.0}, "on the Si site 4c (number 2)": {"r²SCAN": 0.16, "PBEsol": 0.17, "RPBE": 0.14}}}, "series": ["The resistivity of P between the sites in conductors for wiring", "The resistivity of foreign atoms between the sites of TiSi2 (C49)", "The resistivity of P in place of an atom in conductors for wiring", "The resistivity of foreign atoms on the Ti site of TiSi2 (C49)", "The resistivity of foreign atoms on the Si site 4c (number 1) of TiSi2 (C49)", "The resistivity of foreign atoms on the Si site 4c (number 2) of TiSi2 (C49)"], "structures, in r²SCAN": {"crystal": {"primitive vectors, Å": [[3.5275, 0.0, 0.0], [0.0, 0.0, 3.5654], [1.7638, -6.7569, 0.0]], "atoms, Å": ["Ti 1.7638 -5.3624 2.6741", "Ti 3.5275 -1.3945 0.8914", "Si 1.7638 -0.7882 2.6741", "Si 3.5275 -5.9687 0.8914", "Si 3.5275 -3.374 2.6741", "Si 1.7638 -3.3829 0.8914"], "supercell, in primitive vectors": [[-3, -3, 0], [3, -3, 0], [2, 0, 2]]}, "P as an extra atom that has pushed Si off its site": {"place in the crystal, Å": [1.764, -0.623, 2.647], "nearest atoms, from there": ["P 0 0 0", "Si 0 1.48 1.84", "Si 0 1.753 -1.702", "Ti 1.709 -0.813 -1.754", "Ti -1.709 -0.813 -1.754", "Ti 1.733 -0.771 1.775", "Ti -1.733 -0.771 1.775", "Ti -1.769 2.037 0.048", "Ti 1.769 2.037 0.048", "Si 0 -2.895 -1.478", "Si 1.804 -2.784 0.073", "Si -1.804 -2.784 0.073", "Si 0 -2.779 1.824", "Si 0 0.292 -3.493", "Si 3.526 -0.176 0.024", "Si -3.526 -0.176 0.024", "Si 0 -0.162 3.581", "Si 0 -1.919 -3.521", "Si 0 4.035 0.043", "Si 3.528 1.413 -1.741", "Si -3.528 1.413 -1.741", "Si 3.531 1.405 1.81", "Si -3.531 1.405 1.81", "Ti 1.79 2.082 -3.533", "Ti -1.79 2.082 -3.533", "Ti -1.77 2.024 3.593", "Ti 1.77 2.024 3.593"]}, "P bound to a vacancy on the Ti site": {"place in the crystal, Å": [1.764, -5.362, 2.674], "nearest atoms, from there": ["P 0 0.713 0", "Si 1.699 -0.61 1.755", "Si 1.699 -0.61 -1.755", "Si -1.699 -0.61 -1.755", "Si -1.699 -0.61 1.755", "Si 0 2.056 1.885", "Si 0 2.056 -1.885", "Si -1.753 -2.171 0", "Si 1.753 -2.171 0", "Si 1.858 2.084 0", "Si -1.858 2.084 0", "Ti 0 -2.804 -1.799", "Ti 0 -2.804 1.799", "Ti 3.533 -0.003 0", "Ti -3.533 -0.003 0", "Ti 0 0.006 3.599", "Ti 0 0.006 -3.599", "Si 3.536 1.968 -1.803", "Si 3.536 1.968 1.803", "Si -3.536 1.968 -1.803", "Si -3.536 1.968 1.803", "Si -1.784 1.984 -3.587", "Si 1.784 1.984 3.587", "Si 1.784 1.984 -3.587", "Si -1.784 1.984 3.587"]}, "P on the Si site 4c (number 1)": {"place in the crystal, Å": [1.764, -0.788, 2.674], "nearest atoms, from there": ["P 0 0.124 0", "Si 0 1.65 -1.803", "Si 0 1.65 1.803", "Ti 1.735 -0.608 1.745", "Ti 1.735 -0.608 -1.745", "Ti -1.735 -0.608 -1.745", "Ti -1.735 -0.608 1.745", "Ti -1.755 2.184 0", "Ti 1.755 2.184 0", "Si 1.762 -2.612 0", "Si -1.762 -2.612 0", "Si 0 -2.615 1.777", "Si 0 -2.615 -1.777", "Si 3.535 -0.006 0", "Si -3.535 -0.006 0", "Si 0 0.006 3.549", "Si 0 0.006 -3.549", "Si 0 4.177 0", "Si 3.526 1.575 -1.778", "Si 3.526 1.575 1.778", "Si -3.526 1.575 1.778", "Si -3.526 1.575 -1.778", "Ti -1.769 2.186 3.563", "Ti 1.769 2.186 -3.563", "Ti 1.769 2.186 3.563", "Ti -1.769 2.186 -3.563", "Ti 0 -4.598 0"]}, "P on the Si site 4c (number 2)": {"place in the crystal, Å": [3.528, -3.374, 2.674], "nearest atoms, from there": ["P 0 -0.008 0", "Si 1.776 -0.009 -1.796", "Si 1.776 -0.009 1.796", "Si -1.776 -0.009 1.796", "Si -1.776 -0.009 -1.796", "Ti 1.733 -1.965 0", "Ti -1.733 -1.965 0", "Ti 0 1.953 1.749", "Ti 0 1.953 -1.749", "Si 1.783 2.624 0", "Si -1.783 2.624 0", "Si 0 -2.632 1.796", "Si 0 -2.632 -1.796", "Si 3.52 -0.001 0", "Si -3.52 -0.001 0", "Si 0 -0.001 3.557", "Si 0 -0.001 -3.557", "Si 0 -4.186 0", "Ti 3.524 1.977 -1.782", "Ti 3.524 1.977 1.782", "Ti -3.524 1.977 -1.782", "Ti -3.524 1.977 1.782", "Ti 1.762 -1.988 3.562", "Ti -1.762 -1.988 3.562", "Ti -1.762 -1.988 -3.562", "Ti 1.762 -1.988 -3.562"]}}, "run_times": ["r²SCAN relaxation of the perfect crystal in our DFT code (6 atoms): 19 s on 8 vCPUs (AMD EPYC).", "r²SCAN relaxations from several starts, without symmetry, in our DFT code, 7 runs (72 to 73 atoms): 369 to 2,767 s each on 16 vCPUs (AMD EPYC, AMD EPYC 9755, Intel Xeon).", "r²SCAN relaxation in our DFT code, 10 runs (216 to 217 atoms): 252 to 992 s each on 16 vCPUs (AMD EPYC, AMD EPYC 9755, Intel Xeon, Intel Xeon 6975P-C).", "r²SCAN search for lower electronic states in our DFT code, 4 runs (72 to 73 atoms): 371 to 845 s each on 16 vCPUs (AMD EPYC, AMD EPYC 9755, AMD EPYC 9R45, Intel Xeon 6975P-C).", "PBEsol stresses of the perfect crystal, for its volume, in our DFT code (6 atoms): 44 s on 8 vCPUs (AMD EPYC).", "PBEsol search for lower electronic states in our DFT code, 4 runs (72 to 73 atoms): 174 to 375 s each on 16 vCPUs (AMD EPYC, AMD EPYC 9755, Intel Xeon).", "RPBE stresses of the perfect crystal, for its volume, in our DFT code (6 atoms): 44 s on 8 vCPUs (AMD EPYC).", "RPBE search for lower electronic states in our DFT code, 4 runs (72 to 73 atoms): 201 to 362 s each on 16 vCPUs (AMD EPYC 9755, Intel Xeon, Intel Xeon 6975P-C).", "r²SCAN residual resistivity in our DFT code, 11 runs (72 to 217 atoms): 109 to 1,319 s each on 16 vCPUs (AMD EPYC, AMD EPYC 9755, Intel Xeon, Intel Xeon 6975P-C).", "PBEsol residual resistivity in our DFT code, 4 runs (216 to 217 atoms): 642 to 1,262 s each on 16 vCPUs (AMD EPYC, AMD EPYC 9755, Intel Xeon).", "RPBE residual resistivity in our DFT code, 4 runs (216 to 217 atoms): 293 to 858 s each on 16 vCPUs (AMD EPYC, AMD EPYC 9755, Intel Xeon).", "LAK stresses of the perfect crystal, for its volume, in our DFT code (6 atoms): 48 s on 8 vCPUs (AMD EPYC).", "LAK residual resistivity in our DFT code, 4 runs (216 to 217 atoms): 292 to 874 s each on 16 vCPUs (AMD EPYC, Intel Xeon, Intel Xeon 6975P-C).", "r²SCAN single point on the perfect supercell in our DFT code, 2 runs (72 to 216 atoms): 15 to 43 s each on 16 vCPUs (AMD EPYC).", "PBEsol single point on the perfect supercell in our DFT code (216 atoms): 36 s on 16 vCPUs (AMD EPYC).", "RPBE single point on the perfect supercell in our DFT code (216 atoms): 34 s on 16 vCPUs (AMD EPYC).", "r²SCAN stresses of the perfect crystal, for its volume, in our DFT code (6 atoms): 57 s on 8 vCPUs (AMD EPYC)."]}